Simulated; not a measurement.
{"film": "amorphous Ga–Zn oxide (Ga:Zn = 2:1)", "defect": "none", "method": "Plane-wave PAW DFT in VASP 6.6.1, with the potentials In_d, Ga_d_GW, Zn, O and H, at 450 eV, in a periodic amorphous cell of about 72 metal atoms, made self-consistent at the one k-point (¼, ¼, ¼). Each run begins with a rough one in PBEsol, which in a charged cell gives a BRMIX warning, as it starts from neutral atoms. Every run is a single point at a structure that r²SCAN relaxed in our DFT code, in a cell that a learned potential had quenched. The O K edge is the absorption of X-rays by one O's 1s electron, in the dipole approximation, as the mean of three polarisations. The cell is made self-consistent, without spin, with a whole 1s electron or half of one taken from that O and from the cell, in the meta-GGA r²SCAN or LAK. With that density held, the empty levels are found at four special k-points. A line's energy is its level, plus the cost in total energy of the whole hole in the same functional, plus one constant for each method, which puts crystalline ZnO's highest peak at 537.6 eV, the median of seven published spectra, which span 1.1 eV. Lines are Gaussians, 1 eV wide at half height, and there are no vibrations or excitations of a second electron. Everything is for 528 to 548 eV. The edge is where the cross-section first reaches 0.25 Mb, the mean energy is weighted by it, and a peak is a maximum that stands out by 3% of the highest. An initial-state shift is the depth of r²SCAN's 1s level with no hole, less the mean in the perfect cell. The O were drawn at random. In, Ga and Zn count as bonded to O within 2.65, 2.35 and 2.5 Å, and to H within 2.45, 2.2 and 2.25, and H to O within 1.3.", "film's_making": "The film is modelled by 8 cubic, periodic and stoichiometric cells of 168 atoms, with no surface and no hydrogen of their own. A learned potential cooled each from a melt, at 10 K/ps from 1,900 to 700 K, at no pressure. r²SCAN relaxed the cells to zero pressure, though a cube keeps a shear stress of about 1 GPa, and aged them: it put a vacancy (neutral, and +2) or a proton at each O, or a hydride beside each metal atom, relaxed, undid that and relaxed again, and kept any form that was over 0.04 eV lower with no O–O or metal–metal bond. A wider search can still find lower ones. A sputtered or ALD film isn't made so, and its structure may differ.", "known_errors": "At three sites in r²SCAN with a whole hole, a 3×3×3 mesh in place of the four k-points changed the cross-section by 1% on average, and moved the edge and peaks by at most 0.1 eV, though a faint peak can come or go. No larger cell was tried, and no second code has repeated a spectrum.", "lab_check": "Six measured peaks of crystalline β-Ga₂O₃, In₂O₃ and Mg(OH)₂ were compared with our nearest ones. On the scale that we had fixed beforehand, from the highest peaks of ZnO and MgO, r²SCAN's with a whole hole were 1.0 eV off on average, or 30% of the peaks' spacing, which misses our bar of 15%. That matched different peaks of MgO, so after seeing the spectra we set the scale here on ZnO alone. On it the miss is 0.5 eV (15%) with a whole hole in either functional, which is no fresh test. Half a hole does as well on the oxides, but gives no separate first peak in the hydroxide. The heights weren't checked, and we found no measured spectrum of a film like these or of a defect.", "series": "O K edges: perfect cells of amorphous Ga–Zn oxide (Ga:Zn = 2:1)", "cell": {"name": "cell 6", "atoms": "Ga48 Zn24 O96", "side_Å": 12.84, "film's_density_g/cm³": 5.08}, "atoms": [{"O": "atom 119", "neighbours_(and_how_many_O_each_metal_has)": "Ga at 1.88 Å (4 O), Ga at 1.90 Å (4 O), Ga at 1.92 Å (5 O)", "initial-state_shift_in_r²SCAN_eV": 0.54, "cross-section_in_Mb_at_every_0.5_eV_from_528_eV": {"r²SCAN, whole hole": "0.00 0.00 0.00 0.00 0.00 0.00 0.00 0.00 0.02 0.07 0.26 0.63 1.02 1.22 1.22 1.15 1.07 1.01 0.88 0.75 0.66 0.67 0.72 0.69 0.64 0.61 0.55 0.51 0.50 0.47 0.40 0.36 0.33 0.30 0.29 0.29 0.32 0.33 0.32 0.32 0.35"}, "peaks_in_eV_(and_Mb)": {"r²SCAN, whole hole": "534.7 (1.24), 539.1 (0.72)", "r²SCAN, half a hole": "536.3 (1.27), 539.1 (0.99)", "LAK, whole hole": "534.9 (1.26), 539.1 (0.67)"}, "edge_eV": {"r²SCAN, whole hole": 532.98, "r²SCAN, half a hole": 533.02, "LAK, whole hole": 532.91}, "mean_energy_eV": {"r²SCAN, whole hole": 538.71, "r²SCAN, half a hole": 539.21, "LAK, whole hole": 538.66}}, {"O": "atom 158", "neighbours_(and_how_many_O_each_metal_has)": "Ga at 1.81 Å (4 O), Ga at 1.86 Å (4 O), Zn at 1.99 Å (4 O)", "initial-state_shift_in_r²SCAN_eV": 0.11, "cross-section_in_Mb_at_every_0.5_eV_from_528_eV": {"r²SCAN, whole hole": "0.00 0.00 0.00 0.00 0.00 0.00 0.00 0.02 0.07 0.16 0.31 0.52 0.70 0.76 0.72 0.74 0.91 1.15 1.32 1.38 1.24 1.07 0.88 0.70 0.57 0.51 0.46 0.39 0.36 0.34 0.32 0.33 0.32 0.31 0.34 0.37 0.37 0.35 0.34 0.30 0.29"}, "peaks_in_eV_(and_Mb)": {"r²SCAN, whole hole": "534.5 (0.76), 537.4 (1.38), 545.7 (0.38)", "r²SCAN, half a hole": "537.8 (1.67), 545.3 (0.46)", "LAK, whole hole": "537.4 (1.34), 545.7 (0.38)"}, "edge_eV": {"r²SCAN, whole hole": 532.84, "r²SCAN, half a hole": 532.83, "LAK, whole hole": 532.78}, "mean_energy_eV": {"r²SCAN, whole hole": 538.86, "r²SCAN, half a hole": 539.41, "LAK, whole hole": 538.84}}, {"O": "atom 147", "neighbours_(and_how_many_O_each_metal_has)": "Ga at 1.87 Å (4 O), Ga at 1.89 Å (4 O), Ga at 1.92 Å (5 O)", "initial-state_shift_in_r²SCAN_eV": 0.46, "cross-section_in_Mb_at_every_0.5_eV_from_528_eV": {"r²SCAN, whole hole": "0.00 0.00 0.00 0.00 0.00 0.00 0.00 0.00 0.02 0.09 0.29 0.64 1.04 1.24 1.21 1.12 1.06 0.98 0.90 0.74 0.65 0.72 0.76 0.73 0.68 0.59 0.50 0.46 0.41 0.35 0.31 0.29 0.30 0.33 0.33 0.34 0.35 0.33 0.36 0.38 0.35"}, "peaks_in_eV_(and_Mb)": {"r²SCAN, whole hole": "534.6 (1.25), 538.9 (0.76)", "r²SCAN, half a hole": "536.6 (1.27), 539.5 (0.97), 547.1 (0.44)", "LAK, whole hole": "534.7 (1.22), 538.8 (0.73)"}, "edge_eV": {"r²SCAN, whole hole": 532.93, "r²SCAN, half a hole": 532.98, "LAK, whole hole": 532.86}, "mean_energy_eV": {"r²SCAN, whole hole": 538.71, "r²SCAN, half a hole": 539.17, "LAK, whole hole": 538.65}}, {"O": "atom 92", "neighbours_(and_how_many_O_each_metal_has)": "Zn at 1.83 Å (3 O), Zn at 1.87 Å (4 O), Zn at 1.89 Å (4 O)", "initial-state_shift_in_r²SCAN_eV": -0.95, "cross-section_in_Mb_at_every_0.5_eV_from_528_eV": {"r²SCAN, whole hole": "0.00 0.00 0.00 0.00 0.00 0.01 0.04 0.12 0.28 0.47 0.68 0.83 0.85 0.85 0.94 0.98 0.92 0.78 0.63 0.55 0.56 0.58 0.54 0.49 0.46 0.47 0.48 0.46 0.48 0.47 0.41 0.34 0.34 0.38 0.45 0.50 0.51 0.48 0.47 0.48 0.51"}, "peaks_in_eV_(and_Mb)": {"r²SCAN, whole hole": "535.4 (0.98), 538.5 (0.58), 545.8 (0.51)", "r²SCAN, half a hole": "535.9 (1.15), 542.0 (0.63)", "LAK, whole hole": "535.3 (1.00), 538.4 (0.56), 545.7 (0.50)"}, "edge_eV": {"r²SCAN, whole hole": 531.92, "r²SCAN, half a hole": 531.93, "LAK, whole hole": 531.66}, "mean_energy_eV": {"r²SCAN, whole hole": 538.96, "r²SCAN, half a hole": 539.19, "LAK, whole hole": 538.86}}, {"O": "atom 85", "neighbours_(and_how_many_O_each_metal_has)": "Ga at 1.84 Å (4 O), Zn at 1.92 Å (5 O), Zn at 2.02 Å (4 O), Zn at 2.18 Å (4 O)", "initial-state_shift_in_r²SCAN_eV": -0.17, "cross-section_in_Mb_at_every_0.5_eV_from_528_eV": {"r²SCAN, whole hole": "0.00 0.00 0.00 0.00 0.00 0.00 0.00 0.02 0.10 0.28 0.57 0.86 1.04 0.97 0.84 0.79 0.74 0.78 0.83 0.79 0.78 0.82 0.77 0.69 0.62 0.52 0.49 0.54 0.57 0.57 0.57 0.53 0.43 0.37 0.38 0.40 0.37 0.34 0.34 0.34 0.34"}, "peaks_in_eV_(and_Mb)": {"r²SCAN, whole hole": "534.1 (1.05), 537.0 (0.83), 538.5 (0.82), 542.7 (0.57), 545.5 (0.40)", "r²SCAN, half a hole": "534.6 (0.95), 538.4 (1.04), 541.9 (0.73), 545.0 (0.52)", "LAK, whole hole": "533.9 (0.98), 536.9 (0.83), 538.3 (0.79), 543.0 (0.55), 545.3 (0.40)"}, "edge_eV": {"r²SCAN, whole hole": 532.43, "r²SCAN, half a hole": 532.35, "LAK, whole hole": 532.27}, "mean_energy_eV": {"r²SCAN, whole hole": 538.95, "r²SCAN, half a hole": 539.35, "LAK, whole hole": 538.91}}, {"O": "atom 153", "neighbours_(and_how_many_O_each_metal_has)": "Ga at 1.90 Å (4 O), Ga at 1.91 Å (4 O), Zn at 1.97 Å (4 O), Zn at 2.14 Å (5 O)", "initial-state_shift_in_r²SCAN_eV": 0.83, "cross-section_in_Mb_at_every_0.5_eV_from_528_eV": {"r²SCAN, whole hole": "0.00 0.00 0.00 0.00 0.00 0.00 0.00 0.00 0.01 0.04 0.15 0.37 0.73 1.17 1.42 1.39 1.26 1.07 0.93 0.87 0.90 0.95 0.88 0.69 0.56 0.49 0.46 0.45 0.38 0.31 0.29 0.30 0.33 0.36 0.36 0.34 0.33 0.31 0.32 0.35 0.36"}, "peaks_in_eV_(and_Mb)": {"r²SCAN, whole hole": "535.1 (1.43), 538.5 (0.95), 544.7 (0.37)", "r²SCAN, half a hole": "535.8 (1.28), 538.3 (1.24), 544.2 (0.45)", "LAK, whole hole": "535.0 (1.36), 544.7 (0.35)"}, "edge_eV": {"r²SCAN, whole hole": 533.26, "r²SCAN, half a hole": 533.28, "LAK, whole hole": 533.18}, "mean_energy_eV": {"r²SCAN, whole hole": 538.72, "r²SCAN, half a hole": 539.17, "LAK, whole hole": 538.68}}, {"O": "atom 118", "neighbours_(and_how_many_O_each_metal_has)": "Ga at 1.86 Å (4 O), Ga at 1.87 Å (4 O), Ga at 1.90 Å (5 O)", "initial-state_shift_in_r²SCAN_eV": 0.62, "cross-section_in_Mb_at_every_0.5_eV_from_528_eV": {"r²SCAN, whole hole": "0.00 0.00 0.00 0.00 0.00 0.00 0.00 0.00 0.01 0.05 0.17 0.46 0.94 1.25 1.22 1.08 0.87 0.81 0.84 0.94 0.99 0.92 0.82 0.76 0.73 0.68 0.58 0.48 0.44 0.41 0.38 0.33 0.30 0.27 0.25 0.25 0.28 0.31 0.31 0.31 0.31"}, "peaks_in_eV_(and_Mb)": {"r²SCAN, whole hole": "534.6 (1.26), 537.9 (0.99)", "r²SCAN, half a hole": "535.5 (1.14), 537.7 (1.11), 540.4 (1.03)", "LAK, whole hole": "534.5 (1.21), 538.0 (0.94)"}, "edge_eV": {"r²SCAN, whole hole": 533.18, "r²SCAN, half a hole": 533.27, "LAK, whole hole": 533.08}, "mean_energy_eV": {"r²SCAN, whole hole": 538.74, "r²SCAN, half a hole": 539.27, "LAK, whole hole": 538.69}}, {"O": "atom 113", "neighbours_(and_how_many_O_each_metal_has)": "Ga at 1.83 Å (4 O), Ga at 1.85 Å (4 O), Zn at 1.98 Å (4 O)", "initial-state_shift_in_r²SCAN_eV": 0.04, "cross-section_in_Mb_at_every_0.5_eV_from_528_eV": {"r²SCAN, whole hole": "0.00 0.00 0.00 0.00 0.00 0.00 0.00 0.03 0.08 0.20 0.43 0.77 1.08 1.15 1.06 0.98 0.94 0.90 0.88 0.82 0.65 0.57 0.61 0.65 0.61 0.50 0.43 0.38 0.39 0.45 0.48 0.41 0.35 0.35 0.38 0.40 0.41 0.40 0.40 0.43 0.43"}, "peaks_in_eV_(and_Mb)": {"r²SCAN, whole hole": "534.3 (1.15), 539.5 (0.65), 542.9 (0.48)", "r²SCAN, half a hole": "537.0 (1.21), 542.6 (0.60)", "LAK, whole hole": "534.3 (1.13), 539.4 (0.61), 542.9 (0.47)"}, "edge_eV": {"r²SCAN, whole hole": 532.63, "r²SCAN, half a hole": 532.73, "LAK, whole hole": 532.55}, "mean_energy_eV": {"r²SCAN, whole hole": 538.85, "r²SCAN, half a hole": 539.27, "LAK, whole hole": 538.8}}], "mean_spectrum_of_those_atoms": {"cross-section_in_Mb_at_every_0.5_eV_from_528_eV": {"r²SCAN, whole hole": "0.00 0.00 0.00 0.00 0.00 0.00 0.01 0.02 0.07 0.17 0.36 0.63 0.93 1.08 1.08 1.03 0.97 0.93 0.90 0.85 0.81 0.79 0.75 0.67 0.61 0.55 0.49 0.46 0.44 0.42 0.40 0.36 0.34 0.33 0.35 0.36 0.37 0.36 0.36 0.36 0.37", "r²SCAN, half a hole": "0.00 0.00 0.00 0.00 0.00 0.00 0.01 0.04 0.09 0.18 0.32 0.49 0.67 0.83 0.96 1.04 1.05 1.06 1.07 1.05 1.03 1.01 0.97 0.90 0.81 0.74 0.68 0.63 0.59 0.55 0.50 0.45 0.42 0.42 0.43 0.44 0.42 0.41 0.42 0.42 0.42", "LAK, whole hole": "0.00 0.00 0.00 0.00 0.00 0.00 0.01 0.04 0.10 0.20 0.39 0.66 0.91 1.04 1.06 1.01 0.94 0.90 0.87 0.82 0.77 0.75 0.71 0.64 0.58 0.52 0.47 0.44 0.42 0.41 0.39 0.36 0.33 0.33 0.34 0.36 0.36 0.35 0.35 0.36 0.36"}, "peaks_in_eV_(and_Mb)": {"r²SCAN, whole hole": "534.7 (1.09)", "r²SCAN, half a hole": "536.9 (1.07)", "LAK, whole hole": "534.8 (1.06)"}, "edge_eV": {"r²SCAN, whole hole": 532.75, "r²SCAN, half a hole": 532.76, "LAK, whole hole": 532.65}, "mean_energy_eV": {"r²SCAN, whole hole": 538.81, "r²SCAN, half a hole": 539.25, "LAK, whole hole": 538.76}}, "run_times": ["r²SCAN ground state, with core levels and field gradients, in VASP (168 atoms): 411 s on 16 vCPUs (Intel Xeon).", "r²SCAN single point with a core hole, and its absorption at that density, in VASP, 8 runs (168 atoms): 1,319 to 1,858 s each on 16 vCPUs (AMD EPYC, Intel Xeon).", "r²SCAN single point with half a core hole, and its absorption at that density, in VASP, 8 runs (168 atoms): 1,438 to 2,399 s each on 16 vCPUs (AMD EPYC, Intel Xeon).", "LAK single point with a core hole, and its absorption at that density, in VASP, 8 runs (168 atoms): 1,692 to 2,407 s each on 16 vCPUs (AMD EPYC, Intel Xeon).", "LAK ground state, with core levels and field gradients, in VASP (168 atoms): 666 s on 16 vCPUs (Intel Xeon)."]}